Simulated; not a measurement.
{"formula": "Sc5Ga", "space_group": "Cmmm", "property": "electric field gradients and quadrupole couplings", "method": {"name": "r²SCAN", "program": "dft", "known_error": "In our tests on 74 crystals, none a known magnet or with a U, 83 quadrupole couplings lay typically 10% from the measured ones, but small ones can be far off, and in four salts with nearly degenerate d orbitals Fe's Mössbauer splittings were mostly 1.6 to 3 times too large."}, "notes": ["The gradients are for atoms at rest. Vzz is the tensor's principal value of largest size. A coupling is the size of eQVzz/h, for the isotope's tabulated quadrupole moment Q (Stone, IAEA, INDC(NDS)-0833, 2021). A site's number counts its element's sites in the structure's order.", "The gradients are those of the magnetic state, whose order, uneven filling of the orbitals or slight distortion can give a site a gradient or an asymmetry that the structure's symmetry forbids. Where it makes a site's atoms differ, the largest is given. An NQR line leaves out the hyperfine field of that order, which would split it."], "caution": "Some of these results are doubtful; see the notes after them.", "structure": {"cell": {"a": 4.429, "b": 13.783, "c": 4.422}, "sites": [["Sc", "2a", 0, 0, 0], ["Sc", "4i", 0, 0.3354, 0], ["Sc", "4j", 0, 0.1569, 0.5], ["Ga", "2c", 0.5, 0, 0.5]], "relaxed_in": "r²SCAN", "starting_structure": "a calculated one from the Alexandria database"}, "values": {"sites": {"Sc1": {"Vzz_1e21_V_per_m2": -1.07, "asymmetry": 0.63, "isotope": "45Sc", "quadrupole_coupling_size_MHz": 5.72, "highest_NQR_line_MHz": 1.17}, "Sc2": {"Vzz_1e21_V_per_m2": 0.86, "asymmetry": 0.43, "isotope": "45Sc", "quadrupole_coupling_size_MHz": 4.55, "highest_NQR_line_MHz": 0.957}, "Sc3": {"Vzz_1e21_V_per_m2": -0.86, "asymmetry": 0.3, "isotope": "45Sc", "quadrupole_coupling_size_MHz": 4.59, "highest_NQR_line_MHz": 0.974}, "Ga": {"Vzz_1e21_V_per_m2": 1.77, "asymmetry": 0.83, "Vzz_axis": "along b", "isotope": "69Ga", "quadrupole_coupling_size_MHz": 7.31, "highest_NQR_line_MHz": 4.05}}}, "ground_state": {"method": "r²SCAN", "program": "dft", "energy_above_hull_meV_per_atom": 78, "magnetic_order": "antiferromagnetic"}, "notes_on_the_results": {"notes": ["By Löwdin's projections, Ga's p orbital along the axis of Vzz holds 1.00 electrons, and the two across it 1.02 each on average. These counts move charge from anions to cations, so they compare only between sites with like neighbours, and to about 0.03 electron. In our tests an imbalance of under 0.2 electron followed the gradient poorly.", "At Sc1, Sc2 and Sc3, a coarser mesh of k-points may change the gradient by up to a quarter, or by 0.04 × 10²¹ V/m² where it is small.", "Where the asymmetry is near 1, Vzz's sign and axis say little.", "The remaining notes are on the crystal's structure and ground state.", "DFT often gives a metal weak moments that the real one lacks, so this one's may not be real.", "In its magnetic order, a distortion shifts atoms by up to 0.03 Å, which is averaged out in the structure that is given."]}, "run_times": {"this_property": ["r²SCAN single point with electric field gradients, 2 runs (12 atoms, spin-polarised): 63 s (400 k-points) and 85 s (750 k-points) on 16 vCPUs (AMD EPYC).", "r²SCAN single point (12 atoms, 384 k-points, spin-polarised): 88 s on 16 vCPUs (AMD EPYC).", "Together these used 63 vCPU-minutes."]}}